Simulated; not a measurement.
{"formula": "Pt2Cm5O12", "space_group": "C2/m", "property": "band gap", "method": {"name": "HSE06, without phonons or spin–orbit coupling", "program": "dft", "known_error": "In our tests HSE06 left no gap in two magnets that are measured to have one of about 1 eV or more."}, "notes": ["The calculation keeps the crystal's symmetry, so it could miss a gap that needs orbitals or charges to order, or atoms to pair.", "The remaining notes are on the crystal's structure and ground state.", "Nearly all the compounds of Cm from which the hull is built are copies of like elements' compounds, so a missing competing phase is likelier than usual.", "Without a U, r²SCAN can turn an insulating oxide or halide with moments into a metal.", "r²SCAN can choose the wrong magnetic order in a metal."], "caution": "The crystal's structure or ground state is in some doubt; see the notes after the results.", "values": {"band_gap_eV": 0.0}, "structure": {"cell": {"a": 12.675, "b": 6.025, "c": 7.377, "beta": 107.04}, "sites": [["Pt", "4g", 0, 0.2473, 0], ["Cm", "2c", 0, 0, 0.5], ["Cm", "4i", 0.3036, 0, 0.6427], ["Cm", "4i", 0.3056, 0, 0.1625], ["O", "4i", 0.0008, 0, 0.82], ["O", "4i", 0.4999, 0, 0.1828], ["O", "8j", 0.151, 0.2485, 0.5719], ["O", "8j", 0.1655, 0.2622, 0.0858]], "relaxed_in": "r²SCAN", "starting_structure": "a guess, made by putting other elements into another crystal's structure, with its cell estimated from like compounds, by learned potentials and a fit to DFT's volumes"}, "ground_state": {"method": "r²SCAN", "program": "dft", "energy_above_hull_meV_per_atom": 0, "band_gap_eV": 0.0, "band_gap_with_spin_orbit_eV": 0.0, "magnetic_order": "antiferromagnetic", "kind_of_order_is_decided_in_this_method": false}, "notes_on_the_results": {"notes": ["The remaining notes are on the crystal's structure and ground state.", "The magnetic order is undecided, since the lowest states are too close to rank with confidence."]}, "run_times": {"this_property": ["HSE06 single point with band energies, 2 runs (38 atoms, 32 k-points, bands at 11 k-points, spin-polarised): 78 to 91 min each on 32 vCPUs (Intel Xeon).", "PBEsol+U single point, 3 runs (38 atoms, 9 k-points, spin-polarised): 49 to 72 s each on 4 vCPUs (Intel Xeon), summing to 3.2 min.", "PBEsol+U search for the lowest filling of the orbitals (38 atoms, 9 k-points, spin-polarised, light settings): 2.6 min on 4 vCPUs (Intel Xeon).", "Together these used 91 vCPU-hours."]}}